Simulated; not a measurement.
{"step": "CHCHC* → CCHC* + H*", "covered_by": "C*, 4 in the cell, or 4.0 a nm²", "face": "Rh(111)", "about": "Part of a network of reactions for the thermal atomic layer deposition of Rh on itself. The slab was cut from the crystal at rev-vdW-DF2's lattice (a = 3.811 Å), and is 6.6 Å thick, with its lowest 50% of atoms held. In rev-vdW-DF2's tests of this slab with Cl, CO and an adatom, a finer k-mesh than the energies' moved an energy of adsorption by up to 0.01 eV (0.6%), a wider cell (where the site was the same) by 0.04 eV (2.1%), and more held layers by 0.06 eV (3.0%), where the percentages are of those energies' mean size. The clean slab has no moment in rev-vdW-DF2, but r²SCAN+rVV10 has a magnetic state that is 3 meV an atom lower, which isn't used.", "method": "Plane-wave PAW DFT in our DFT code. rev-vdW-DF2 made the structures and vibrations, from starts that learned potentials proposed, and r²SCAN+rVV10, optB88-vdW and RPBE are single points on those structures. optB88-vdW is close kin to rev-vdW-DF2, so their agreement shows little. RPBE has no dispersion, so it binds large fragments too weakly, to the slab and to each other. A star marks what is adsorbed. Energies are electronic, with no zero-point energy unless they say so. PET-MAD ran with D3 dispersion. The slab is Rh64, with its lowest 32 atoms held, in a cell of 1.01 nm² by 22.5 Å, with a dipole correction. Its k-mesh is 2×2 shifted for structures and 3×3 shifted for energies, which are extrapolated from a Gaussian smearing of 0.2 eV. Each energy had a search for lower electronic states. rev-vdW-DF2's also tested for a magnet, and the other methods have spin only where it found one. In a bond or a structure the slab's atoms are marked (s) and the layer's (l), and z is from the slab's highest atom under the layer alone. Atoms count as bonded within 1.22 times the sum of their covalent radii plus 0.1 Å, and hollows of different stacking aren't told apart. Wavenumbers are with the slab held still, so by the reduced mass the stretch of a bond to one of its atoms is too low, by up to about half where that atom is much the lighter. The layer is held still too, so the stretch of a heavy atom's bond to one of its light atoms can be several times too low. The layer's copies are spectators, and whatever the equation names is added to them. Every structure has that same count, which stay whole on the slab but are arranged anew, and its energy is taken against the layer alone, as its own search arranged it, which needn't be the lowest way. What is added can squeeze the spectators into the rest of a small cell, which can cost more than on a wide face at this coverage. Only a metal atom that is added, bare or in a complex, may bond to spectators, and not if one of its ligands is their like. Any other bond to one counts as another species, and so as another step. Whether such a layer would form, or last at a process's temperature, isn't tested here. Each reactant and product is at its lowest found, in a cell of its own with the whole layer.", "the_layer_alone_in_rev-vdW-DF2": {"copies_by_their_bonds": {"C to 3 Rh": 4}}, "search": "The learned potential PET-MAD began 18 scans and 40 guesses with the bonds half made, tried tops in 80 further arrangements of the spectators, and refined the lowest. DFT tried 3 of its lowest paths, and a lower one may exist. Moves between sites, of the spectators too, are taken to be faster than the step.", "known_errors": ["Against 15 barriers of small molecules on Ru, Rh, Ir and NiAl, derived from measurements (three are those of functionals that match molecular beams, one of them RPBE), the mean absolute error was 0.41 eV (46% of the mean size) in rev-vdW-DF2, 0.50 (55%) in r²SCAN+rVV10, 0.35 (39%) in optB88-vdW and 0.16 (18%) in RPBE. On average rev-vdW-DF2 put the 7 from the gas 0.56 eV (77%) too low, the 5 splittings on the surface 0.29 eV (31%) too low and the 3 recombinations 0.28 eV (22%) too high. In rev-vdW-DF2, 29 differences between them of over 0.2 eV (0.87 on average) were 58% off, and 86% had the right sign. So rev-vdW-DF2 missed our pass mark (0.2 eV and 25%, with differences under 50% off and 85% right in sign). RPBE met it. Trends between faces are barely tested. No measured case had a halogen, a precursor or a large ligand, or was on Mo or a silicide.", "That check is of clean faces. Among spectators only two values were checked, water's binding among O on Ru and CO's barrier to burning among O on Rh (with 0.44 of a layer, against the measured 0.5), and the mean absolute error was 0.18 eV (20% of the mean size) in rev-vdW-DF2, 0.33 (37%) in r²SCAN+rVV10, 0.18 (21%) in optB88-vdW and 0.27 (30%) in RPBE. These are too few for a pass.", "A lower arrangement may exist. A fragment that is no step's reactant has seldom had such a start.", "Of 161 random states and tops on covered faces, a search twice as long from another seed found one lower by over 0.1 eV for 29 (18%), by 1.12 eV at most, and only a higher one for 25. It found one for 1 of the 2 that had none.", "In 14 random cases with no spin in the narrower cells, VASP's r²SCAN+rVV10 gave the saddles' heights over their two ends within 0.008 eV of this program's on average (1.0% of their mean size), and 0.04 eV at worst."], "outcome": "The top is a saddle that was converged on DFT's forces, with a negative curvature along its mode. DFT relaxations from its two sides gave the structures before and after it. Those could stop at 0.05 eV/Å, so either may be a shelf and no true minimum.", "top_above_the_reactants_eV": {"covered": {"rev-vdW-DF2": 0.76, "r²SCAN+rVV10": 0.77, "optB88-vdW": 0.84, "RPBE": 0.8, "range": "0.08 eV, 10% of their mean size (0.08 eV without RPBE)"}, "clean": {"rev-vdW-DF2": 0.75, "r²SCAN+rVV10": 0.75, "optB88-vdW": 0.84, "RPBE": 0.81}}, "top_above_the_products_eV": {"covered": {"rev-vdW-DF2": 0.47, "r²SCAN+rVV10": 0.52, "optB88-vdW": 0.46, "RPBE": 0.47, "range": "0.06 eV, 12% of their mean size (0.06 eV without RPBE)"}, "clean": {"rev-vdW-DF2": 0.52, "r²SCAN+rVV10": 0.57, "optB88-vdW": 0.52, "RPBE": 0.52}}, "reaction_energy_eV": {"covered": {"rev-vdW-DF2": 0.29, "r²SCAN+rVV10": 0.26, "optB88-vdW": 0.37, "RPBE": 0.33, "range": "0.11 eV, 35% of their mean size (0.11 eV without RPBE)", "signs": "agree"}, "clean": {"rev-vdW-DF2": 0.23, "r²SCAN+rVV10": 0.19, "optB88-vdW": 0.32, "RPBE": 0.29}}, "rise_of_the_top_from_the_clean_face_eV": {"rev-vdW-DF2": 0.63, "r²SCAN+rVV10": 0.7, "optB88-vdW": 0.58, "RPBE": 0.56, "range": "0.14 eV, 23% of their mean size (0.12 eV without RPBE)", "signs": "agree"}, "rates": {"about": "By transition-state theory, at kT/h over the highest in free energy of the top and the two sides, with no tunnelling, diffusion or count of equivalent paths. Where two fragments meet, a constant is per site, and is to be multiplied by both coverages. The adsorbate's atoms vibrate harmonically on a rigid slab, with imaginary modes and those under 50 cm⁻¹ raised to that, which understates the entropy of what is loosely bound. They leave out the layer's own vibrations and the entropy of its arrangements.", "°C": [200, 300, 400], "forward": {"rev-vdW-DF2_zero_point_change_to_the_top_eV": -0.14, "rev-vdW-DF2_prefactor_over_the_top_at_300_°C_per_s": "5.8e+12", "log10_rate_constant_per_s": {"rev-vdW-DF2": [6.1, 7.3, 8.2], "r²SCAN+rVV10": [6.0, 7.2, 8.1], "optB88-vdW": [5.3, 6.7, 7.6], "RPBE": [5.7, 7.0, 7.9], "range": [0.8, 0.6, 0.6], "range_without_RPBE": [0.8, 0.6, 0.6]}}, "backward": {"rev-vdW-DF2_zero_point_change_to_the_top_eV": -0.02, "rev-vdW-DF2_prefactor_over_the_top_at_300_°C_per_s": "1.2e+13", "log10_rate_constant_per_s": {"rev-vdW-DF2": [8.2, 9.1, 9.7], "r²SCAN+rVV10": [7.7, 8.7, 9.4], "optB88-vdW": [8.3, 9.2, 9.8], "RPBE": [8.2, 9.1, 9.8], "range": [0.6, 0.5, 0.4], "range_without_RPBE": [0.6, 0.5, 0.4]}}}, "in_rev-vdW-DF2": {"apart": {"CHCHC*": "C to 3 Rh; C to 1 Rh; C to 2 Rh", "CCHC*": "C to 3 Rh (×2); C to 1 Rh", "H*": "H to 3 Rh"}, "along_the_path": {"before": {"eV_against_the_top_on_the_structures_mesh": -0.68, "parting_C4–H5_Å": 1.1, "bonded": "C to 3 Rh; C to 1 Rh; C to 2 Rh"}, "top": {"eV_against_the_top_on_the_structures_mesh": 0.0, "parting_C4–H5_Å": 1.64, "bonded": "C to 3 Rh (×2); C to 1 Rh; H to 1 Rh"}, "after": {"eV_against_the_top_on_the_structures_mesh": -0.41, "parting_C4–H5_Å": 3.12, "bonded": "C to 3 Rh (×2); C to 1 Rh; H to 3 Rh"}}, "at_the_top": {"bonds_to_the_slab_Å": {"C1–Rh(s)": [1.95, 2.02, 2.05], "C2–Rh(s)": [2.17], "C4–Rh(s)": [1.96, 2.03, 2.08], "H5–Rh(s)": [1.63]}, "own_bonds_Å": {"C1–C2": 1.44, "C2–H3": 1.09, "C2–C4": 1.44}, "bader_charge_e": -0.49, "bader_charges_e": {"C1": -0.3, "C2": -0.02, "H3": 0.1, "C4": -0.28, "H5": 0.02}, "work_function_eV": {"the_layer_alone": 5.79, "with_it": 5.42}, "wavenumbers_cm-1": "802i 304 327 419 447 457 508 543 646 813 1072 1154 1200 1830 3049", "to_the_nearest_spectators_Å": ["C1–C(l) 3.47", "C2–C(l) 3.57", "H5–C(l) 4.08"], "structure_Å": "C1 0.00 0.00 1.30; C2 -0.98 -0.81 1.98; H3 -1.61 -0.45 2.80; C4 -1.20 -2.04 1.26; H5 -2.57 -2.80 1.77; Rh(s) -1.40 -0.49 -0.12; Rh(s) -0.01 1.75 0.29; Rh(s) 1.34 -0.53 -0.01; Rh(s) 0.03 -2.88 -0.02; Rh(s) -2.70 -2.85 0.14; C(l) 0.00 3.46 1.13; C(l) -3.94 0.98 1.16; C(l) -1.47 -6.66 1.04"}}, "run_times": ["a search for a fragment's layers with the learned potential PET-MAD (78 atoms): 1,250 s on 16 vCPUs (AMD EPYC).", "anneals by molecular dynamics, and relaxations with a learned potential, and not DFT (68 atoms): 136 s on one shared H100.", "relaxations with a learned potential, and not DFT (68 atoms): 1 s on one shared H100.", "rev-vdW-DF2 relaxation of a slab in our DFT code, 5 runs (68 atoms): 26 to 57 s each on 16 vCPUs (AMD EPYC).", "rev-vdW-DF2 single point on a slab in our DFT code, with a search for lower electronic states, 3 runs (68 to 73 atoms): 28 to 320 s each on 16 vCPUs (AMD EPYC, Intel Xeon).", "a search for a fragment's poses with the learned potential PET-MAD (69 atoms): 176 s on 16 vCPUs (AMD EPYC).", "a search for a step's saddles with the learned potential PET-MAD, 2 runs (69 to 73 atoms): 379 to 717 s each on 16 vCPUs (AMD EPYC).", "a search for a fragment's poses among spectators with the learned potential PET-MAD (73 atoms): 175 s on 16 vCPUs (AMD EPYC).", "rev-vdW-DF2 search for a saddle and its ends in our DFT code, with the learned potential PET-MAD choosing the steps (73 atoms): 1,476 s on 16 vCPUs (Intel Xeon).", "r²SCAN+rVV10 single point on a slab in our DFT code, with a search for lower electronic states, 2 runs (68 to 73 atoms): 116 to 161 s each on 16 vCPUs (AMD EPYC).", "optB88-vdW single point on a slab in our DFT code, with a search for lower electronic states, 2 runs (68 to 73 atoms): 49 to 77 s each on 16 vCPUs (AMD EPYC).", "RPBE single point on a slab in our DFT code, with a search for lower electronic states, 2 runs (68 to 73 atoms): 29 to 81 s each on 16 vCPUs (AMD EPYC).", "rev-vdW-DF2 force constants of an adsorbate by finite differences in our DFT code (73 atoms): 540 s on 16 vCPUs (Intel Xeon)."]}